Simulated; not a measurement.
{"material": "AlN with Sc on 41.7% of the cation sites, as a (0001) film at +2% biaxial strain", "series": ["AlN with n Sc on cation sites, in a cell of 48 formula units, as a film at +2% strain: the number n changes", "AlN with 20 Sc on cation sites, in a cell of 48 formula units, as a film: the strain changes"], "method": "Plane-wave PAW DFT in our DFT code, with static nuclei, in a neutral periodic cell of 48 formula units, Al28Sc20N48. Structures were searched with the learned potential PET-MAD, which also proposed the steps, and relaxed on r²SCAN+rVV10's forces at the k-point (¼, ¼, ¼). Values in r²SCAN, PBEsol and LDA are each relaxed again in that functional, on its own lattice, and HSE06's are single points on the r²SCAN+rVV10 structures. Energies, gaps and charges are taken on four k-points that include Γ, after a search for lower electronic states, which also tries spin in the main method, and in the others if the gap is narrow. A gap is between the last filled and the first empty level there, a defect's included. The smooth cutoff is centred at 570 eV, or 510 eV in HSE06. The film is a bulk cell with no surfaces, whose plane is held at this strain from the same composition's stress-free wurtzite phase (positive is tensile). Its height is free. The cations are in one fixed quasi-random arrangement. Coordinations are Hoppe's effective ones, with their weighted bond lengths. The dopants' and vacancies' sites aren't searched again in the reversed state, so it can differ in energy. Uniform reversal is a climbing elastic band on which the columns of atoms along c are held in step. The atoms are otherwise free. A barrier is its top over the starting state. That top wasn't tested for a second unstable direction, so a lower way may lie beside it. The polarisation is half the charge that a reversal moves along c, by Berry phases. Those phases, and the images' and the reversed state's energies, are at (¼, ¼, ¼). The steepest slope is the field along c at which the band's own path would run downhill throughout. Nothing is relaxed in a field, so it only estimates the intrinsic coercive field. Real films switch by nuclei and moving walls, at lower fields. The free path holds no atoms, and its barrier depends on the cell's size. It was searched with PET-MAD, on which its way between the saddles rests. The other methods have only the saddle that is highest in the main one.", "known_errors": ["The checks against measurements give mean differences, for r²SCAN+rVV10 unless another method is named. Our marks were set beforehand. A value's is in brackets, and changes between compositions or stresses have to be within 50% of their size, with 80% going the right way.", "The polarisation, against the remanent one of AlScN, AlBN, AlYN, AlGdN, GaScN and ZnMgO films: 7% off on 15 values (mark 10%); the changes are 37% off; 6 of 6 go the right way. This met our marks.", "The steepest slope of a uniform reversal's energy against its polarisation, in stress-free cells, against alloy films' coercive fields: 4.0 times as large on 9 values (mark 50%). This missed our marks. In clamped AlScN it's 6 times. Films switch by nuclei and moving walls.", "That slope's relative changes, against those of coercive fields: the changes are 39% off; 12 of 14 go the right way. This met our marks.", "Barriers have no measured values. Other dopants weren't checked, nor the effects of vacancies.", "VASP's r²SCAN+rVV10 differs by 1% on 6 barriers (of 228 meV per formula unit on average).", "In undoped crystals, on 24 barriers (of 409 meV per formula unit on average), the differences from the RPA are 3% for r²SCAN+rVV10, 4% for r²SCAN, 8% for PBEsol, 4% for LDA and 2% for HSE06.", "The free path is searched twice, the second time harder, and the lower sound one is kept. ", "Our DFT code warns that the Berry phases' mesh is coarse, but 2×2×4 k-points changed 7 polarisations by 0.2% at most.", "Another quasi-random arrangement of the dopants changed 12 uniform barriers by 4% on average, and 19 meV per formula unit at most."], "starting_state": {"r²SCAN+rVV10": {"a_A": 3.374, "c_A": 4.791, "c_over_a": 1.42, "mean_u": 0.4192, "least_and_most_buckling_of_a_column_A": [0.17, 0.51], "volume_per_cation_site_A3": 23.61, "by_element": {"Al": {"coordination": 3.9, "bond_A": 1.923, "bader_charge_e": 2.49}, "Sc": {"coordination": 4.1, "bond_A": 2.099, "bader_charge_e": 1.89}, "N": {"coordination": 3.8, "bond_A": 1.977, "bader_charge_e": -2.24}}, "mean_stress_in_the_plane_GPa": 3.6}, "gap_eV": {"r²SCAN+rVV10": 2.82, "HSE06": 3.66}}, "uniform_reversal": {"by the layered hexagonal structure": {"motion": "Each buckled layer flattens, and buckles the other way.", "barrier_meV_per_formula_unit": {"r²SCAN+rVV10": 66.8, "r²SCAN": 81.7, "PBEsol": 31.6, "LDA": 16.7, "HSE06": 66.9}, "polarisation_uC_per_cm2": {"r²SCAN+rVV10": 82.7, "r²SCAN": 86.2, "PBEsol": 73.8, "LDA": 66.6}, "steepest_slope_as_a_field_there_and_back_MV_per_cm": {"r²SCAN+rVV10": [9.1, 9.3], "r²SCAN": [10.5, 10.8], "PBEsol": [5.0, 5.3], "LDA": [3.2, 3.4]}, "reversed_state's_energy_meV_per_formula_unit": {"r²SCAN+rVV10": -2.0, "r²SCAN": -2.0, "PBEsol": -1.5, "LDA": -1.3}, "r²SCAN+rVV10": {"anions'_mean_travel_against_the_cations_A": 0.775, "effective_charge_of_an_anion_over_that_travel_e": -3.15, "images": {"charge_switched_uC_per_cm2": [0.0, 7.8, 16.7, 27.5, 41.6, 59.7, 82.4, 106.3, 124.5, 138.4, 149.0, 157.7, 165.4], "energy_meV_per_formula_unit": [0.0, 4.2, 14.7, 29.3, 45.7, 60.0, 66.3, 59.2, 44.2, 27.4, 12.8, 2.3, -2.0], "largest_force_left_eV_per_A": 0.03}}, "top": {"r²SCAN+rVV10": {"a_A": 3.374, "c_A": 4.406, "c_over_a": 1.306, "mean_u": 0.4998, "least_and_most_buckling_of_a_column_A": [-0.01, 0.01], "volume_per_cation_site_A3": 21.72, "by_element": {"Al": {"coordination": 4.1, "bond_A": 1.931, "bader_charge_e": 2.51}, "Sc": {"coordination": 4.6, "bond_A": 2.083, "bader_charge_e": 1.87}, "N": {"coordination": 4.2, "bond_A": 1.986, "bader_charge_e": -2.24}}, "mean_stress_in_the_plane_GPa": -11.8}, "gap_eV": {"r²SCAN+rVV10": 1.57, "HSE06": 2.34}}}}, "lowest_free_path_found": {"search": "PET-MAD relaxed 10 paths, towards 1 reversed state. The one that was kept, by its r²SCAN+rVV10 top, began as the route by the layered hexagonal structure, taken by single columns. It has 13 high summits in PET-MAD, of which r²SCAN+rVV10 refined 1.", "barrier_meV_per_formula_unit": {"r²SCAN+rVV10": 33.8, "r²SCAN": 36.1, "PBEsol": 23.9, "LDA": 15.2, "HSE06": 32.5}, "r²SCAN+rVV10": {"barrier_eV_per_cell": 1.62, "barrier_over_the_lowest_uniform_one": 0.51, "columns_at_the_top": {"under a fifth of the way": 15, "on their way": 4, "over four fifths of the way": 5}}, "top": {"r²SCAN+rVV10": {"a_A": 3.374, "c_A": 4.713, "c_over_a": 1.397, "mean_u": 0.468, "least_and_most_buckling_of_a_column_A": [-0.45, 0.47], "volume_per_cation_site_A3": 23.23, "by_element": {"Al": {"coordination": 3.9, "bond_A": 1.914, "bader_charge_e": 2.5}, "Sc": {"coordination": 4.3, "bond_A": 2.101, "bader_charge_e": 1.89}, "N": {"coordination": 3.8, "bond_A": 1.971, "bader_charge_e": -2.24}}, "mean_stress_in_the_plane_GPa": -0.3}, "gap_eV": {"r²SCAN+rVV10": 2.28, "HSE06": 3.1}}}, "changes": {"from": "AlN with Sc on 41.7% of the cation sites, as a (0001) film at 0% biaxial strain", "the barrier to uniform reversal by the layered hexagonal structure, in meV per formula unit": {"r²SCAN+rVV10": -102.9, "r²SCAN": -106.2, "PBEsol": -90.4, "LDA": -83.9, "HSE06": -102.3, "methods_agree_on_the_sign": "yes"}, "the barrier on the lowest free path found, in meV per formula unit": {"r²SCAN+rVV10": -22.6, "r²SCAN": -19.2, "PBEsol": -27.9, "LDA": -34.3, "HSE06": -20.8, "methods_agree_on_the_sign": "yes"}, "the polarisation that reverses by the layered hexagonal structure, in μC/cm²": {"r²SCAN+rVV10": -19.7, "r²SCAN": -18.3, "PBEsol": -24.5, "LDA": -28.5, "methods_agree_on_the_sign": "yes"}}, "r²SCAN+rVV10_structure_at_the_top_by_the_layered_hexagonal_structure": {"cell_A": [[10.122, 0.0, 0.0], [0.0, 11.688, 0.0], [0.0, 0.0, 8.811]], "fractional_positions": {"Al": "0.9982 0.0081 0.9707; 0.1593 0.2450 0.9747; 0.9941 0.0036 0.4878; 0.1592 0.2482 0.4849; 0.9937 0.1682 0.7264; 0.1552 0.4131 0.7259; 0.9983 0.6719 0.2325; 0.1614 0.9223 0.2346; 0.9923 0.4996 0.4841; 0.9946 0.6668 0.7248; 0.1610 0.9230 0.7250; 0.3333 0.1677 0.2322; 0.4998 0.4118 0.2350; 0.5052 0.2479 0.4819; 0.5052 0.7476 0.9757; 0.5063 0.9185 0.2312; 0.5077 0.9172 0.7292; 0.8348 0.2508 0.9733; 0.6761 0.9999 0.4852; 0.8340 0.2505 0.4876; 0.6745 0.1636 0.7262; 0.8339 0.4153 0.7257; 0.6674 0.4992 0.9745; 0.8390 0.9133 0.2372; 0.6729 0.4980 0.4852; 0.8347 0.7498 0.4833; 0.6749 0.6669 0.7280; 0.8383 0.9170 0.7221", "Sc": "0.0003 0.1598 0.2322; 0.1606 0.4107 0.2325; 0.9942 0.4974 0.9737; 0.1605 0.7605 0.9787; 0.1546 0.7553 0.4806; 0.3343 0.9973 0.9813; 0.5039 0.2493 0.9815; 0.3365 0.0036 0.4787; 0.3292 0.1694 0.7288; 0.5095 0.4155 0.7259; 0.3322 0.4951 0.9784; 0.3335 0.6701 0.2291; 0.3306 0.4916 0.4810; 0.5104 0.7534 0.4843; 0.3323 0.6712 0.7306; 0.6756 0.9969 0.9758; 0.6687 0.1627 0.2369; 0.8283 0.4179 0.2333; 0.8326 0.7535 0.9754; 0.6694 0.6647 0.2300", "N": "0.9970 0.9895 0.2337; 0.1742 0.2391 0.2345; 0.9947 0.1661 0.4868; 0.1476 0.4096 0.4830; 0.9981 0.0049 0.7247; 0.1498 0.2530 0.7248; 0.9958 0.1687 0.9713; 0.1605 0.4021 0.9763; 0.9967 0.5147 0.2334; 0.1551 0.7601 0.2306; 0.9870 0.6598 0.4861; 0.1545 0.9295 0.4804; 0.9963 0.5008 0.7237; 0.1515 0.7601 0.7281; 0.9988 0.6663 0.9724; 0.1537 0.9319 0.9787; 0.3374 0.0003 0.2310; 0.4915 0.2508 0.2367; 0.3326 0.1809 0.4801; 0.5150 0.4099 0.4805; 0.3351 0.9886 0.7286; 0.5140 0.2409 0.7266; 0.3218 0.1719 0.9795; 0.5110 0.4204 0.9787; 0.3401 0.4921 0.2320; 0.5027 0.7613 0.2293; 0.3317 0.6680 0.4816; 0.5160 0.9260 0.4838; 0.3203 0.4915 0.7285; 0.5161 0.7539 0.7310; 0.3407 0.6730 0.9780; 0.5061 0.9051 0.9762; 0.6741 0.9868 0.2363; 0.8351 0.2500 0.2338; 0.6716 0.1647 0.4861; 0.8327 0.4135 0.4871; 0.6739 0.9997 0.7240; 0.8328 0.2510 0.7255; 0.6807 0.1688 0.9772; 0.8204 0.4097 0.9720; 0.6528 0.4936 0.2327; 0.8436 0.7556 0.2356; 0.6811 0.6592 0.4832; 0.8366 0.9152 0.4868; 0.6817 0.5069 0.7264; 0.8340 0.7529 0.7230; 0.6596 0.6588 0.9746; 0.8501 0.9226 0.9732"}}, "run_times": ["one route's r²SCAN+rVV10 relaxations and elastic bands in our DFT code, with starts and steps from PET-MAD (96 atoms): 545 s on 8 vCPUs (AMD EPYC).", "a search for paths with PET-MAD, and its r²SCAN+rVV10 saddles in our DFT code, 2 runs (96 atoms): 1,914 to 4,506 s each on 16 vCPUs (AMD EPYC).", "r²SCAN+rVV10 single points in our DFT code, with a search for lower electronic states and Bader charges (96 atoms): 507 s on 16 vCPUs (Intel Xeon).", "the phases, bands and saddle relaxed again in r²SCAN, in our DFT code, with steps from PET-MAD (96 atoms): 526 s on 8 vCPUs (AMD EPYC).", "r²SCAN single points in our DFT code, with a search for lower electronic states (96 atoms): 146 s on 16 vCPUs (AMD EPYC).", "the phases, bands and saddle relaxed again in PBEsol, in our DFT code, with steps from PET-MAD (96 atoms): 407 s on 8 vCPUs (AMD EPYC).", "PBEsol single points in our DFT code, with a search for lower electronic states (96 atoms): 45 s on 16 vCPUs (AMD EPYC).", "the phases, bands and saddle relaxed again in LDA, in our DFT code, with steps from PET-MAD (96 atoms): 628 s on 8 vCPUs (AMD EPYC).", "LDA single points in our DFT code, with a search for lower electronic states (96 atoms): 41 s on 16 vCPUs (AMD EPYC).", "HSE06 single points in our DFT code, with a search for lower electronic states (96 atoms): 45 s on one H200.", "r²SCAN+rVV10 single points in our DFT code, with a search for lower electronic states and Berry phases (96 atoms): 257 s on 16 vCPUs (AMD EPYC).", "r²SCAN single points in our DFT code, with a search for lower electronic states and Berry phases (96 atoms): 311 s on 16 vCPUs (AMD EPYC).", "PBEsol single points in our DFT code, with a search for lower electronic states and Berry phases (96 atoms): 46 s on 16 vCPUs (AMD EPYC).", "LDA single points in our DFT code, with a search for lower electronic states and Berry phases (96 atoms): 66 s on 16 vCPUs (AMD EPYC)."]}